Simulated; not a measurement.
{"formula": "LaB3O6", "space_group": "C2/c", "property": "band gap", "method": {"name": "HSE06, without phonons or spin–orbit coupling, but for the values that name the coupling", "program": "dft"}, "notes": ["HSE06's band edges were sought on its k-mesh, at points where the ground state's bands lie at or near their edges, and where its own levels pointed to a narrower gap. So a place that symmetry doesn't fix is usually taken from those bands, and is only rough.", "Coordinates of k are in the reciprocal axes of the conventional cell."], "structure": {"cell": {"a": 9.943, "b": 8.177, "c": 6.514, "beta": 127.08}, "sites": [["La", "4e", 0, 0.1993, 0.25], ["B", "4e", 0, 0.7783, 0.25], ["B", "8f", 0.2264, 0.4304, 0.08], ["O", "8f", 0.1028, 0.3124, 0.9893], ["O", "8f", 0.1062, 0.1142, 0.7164], ["O", "8f", 0.2012, 0.4161, 0.496]], "relaxed_in": "r²SCAN", "starting_structure": "a measured one from the Crystallography Open Database"}, "values": {"band_gap_eV": 7.4, "gap_type": "direct", "valence_top_at": "near k = (0, 0.58, 0)", "conduction_bottom_at": "near k = (0, 0.58, 0)", "least_direct_gap_eV": 7.4, "band_gap_with_spin_orbit_eV": 7.36}, "ground_state": {"method": "r²SCAN", "program": "dft", "energy_above_hull_meV_per_atom": 7, "band_gap_eV": 5.43, "magnetic_order": "none"}, "notes_on_the_results": {"notes": ["The gap with spin–orbit coupling is HSE06's, less the 0.04 eV that the coupling takes from the gap in r²SCAN on this structure."], "on_the_method": {"known_error": "In our tests on 19 crystals other than halides to which it gave over 6 eV, HSE06 missed the measured gap, mostly an edge of absorption, by 0.65 eV on average, and was usually too narrow."}}, "run_times": {"this_property": ["HSE06 single point with band energies (20 atoms, 3×3×3 k-mesh, bands at 2 k-points): 24 s on 16 vCPUs (AMD EPYC).", "r²SCAN+SOC single point with band energies (20 atoms, 48 k-points, with a search for the band edges): 2.5 min on 16 vCPUs (AMD EPYC).", "Together these used 47 vCPU-minutes.", "Of these, the runs added for a study of the band edges with spin–orbit coupling used 41 vCPU-minutes."]}}